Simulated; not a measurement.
{"formula": "Sc5Mo2C7", "space_group": "Cmmm", "property": "optical response and colour of a metal", "method": {"name": "r²SCAN", "program": "dft", "known_error": "In our tests on 21 metals, its reflectance near 633 nm missed the measured one by 4 percentage points in the median, but by 19 to 28 in copper, TiN and AuAl₂, and in an earlier test by 38 in VN."}, "notes": ["The spectrum is that of independent particles, without local fields or spin–orbit coupling. The free electrons' damping isn't calculated, but taken as 0.1 eV. The transitions between bands are smeared by 0.1 eV, and their lifetimes, which would smooth peaks and dips, are left out.", "A reflectance is a flat surface's at normal incidence, and the colour is that of its mirror reflection in daylight. They and ε are means over polarisations. The film is free-standing and has that mean ε, and the sunlight is AM1.5G. The sphere is far smaller than the wavelength, and a value for a range is a mean over photon energy. The dip is the lowest clear local minimum from 390 to 750 nm, and its place is only rough.", "The lowest plasmon is taken as the first energy at which ε₁ rises through zero with an ε₂ under 2, or under 5 if that zero is sharp. The strongest peak of energy loss can lie far higher. Over 8 eV ε₁ often grazes zero, so the plasmon can be many eV wide, and another zero could have counted. Its energy hasn't been tested against measurement."], "values": {"unscreened_plasma_energy_of_free_electrons_eV": 2.42, "least_unscreened_plasma_energy_over_polarisations_eV": 1.29, "polarisation_of_plasmon_and_onset": "along c", "lowest_plasmon_eV": 12.26, "interband_onset_eV": null, "reflectance_percent": {"450 nm": 45, "550 nm": 44, "633 nm": 41, "650 nm": 41}, "permittivity_at_633_nm": {"ε1": 9.6, "ε2": 14}, "dip_in_reflectance": {"wavelength_nm": 700, "reflectance_percent": 39}, "interband_ε2": {"0.5 eV": 22, "0.75 eV": 17, "1 eV": 17, "1.25 eV": 19, "1.5 eV": 17, "2 eV": 14, "3 eV": 14, "5 eV": 8.0}, "colour_CIELAB": {"L*": 71, "a*": 0, "b*": -2, "C*": 2}, "sunlight_absorbed_by_an_opaque_piece_percent": 55, "daylight_through_a_10_nm_film_percent": 29, "width_of_hyperbolic_range_eV": 0.08, "absorption_of_a_small_sphere_in_water_um2_per_um3": {"400 to 700 nm": 12, "700 to 1350 nm": 5.9}, "mean_interband_ε2_from_800_to_2500_nm": 18}, "structure": {"cell": {"a": 7.879, "b": 13.838, "c": 3.227}, "sites": [["Sc", "2a", 0, 0, 0], ["Sc", "8q", 0.2101, 0.3722, 0.5], ["Mo", "4i", 0, 0.2126, 0], ["C", "2b", 0.5, 0, 0], ["C", "4e", 0.25, 0.25, 0], ["C", "4g", 0.3296, 0, 0], ["C", "4j", 0, 0.1171, 0.5]], "relaxed_in": "r²SCAN", "starting_structure": "a calculated one, made by putting other elements into a structure from the Materials Project or the Crystallography Open Database and relaxing it with the learned potential PET-OMat"}, "ground_state": {"method": "r²SCAN", "program": "dft", "energy_above_hull_meV_per_atom": 0, "magnetic_order": "none"}, "notes_on_the_results": {"notes": ["The free electrons' plasma energy is 2.42 eV (2.7 along a, 1.3 along b and 2.9 along c). The plasmon is given for light polarised along c, where the crystal conducts best. That polarisation's ε₁ first rises through zero at 0.72 eV, but with an ε₂ of 14 that is too damped to count as a plasmon. The lowest zero that is sharp, or has little loss, is the plasmon at 12.26 eV.", "Up to 8 eV, the mean ε₂ of the transitions between bands has a local peak of 16 at 2.6 eV. For light polarised along c, the ε₂ of the transitions between bands is already over 1 at 0.3 eV, the lowest energy that is looked at, so no onset is given. A clear window, in which it stays under 1 just above the plasmon, is looked for only where the plasmon lies under 5 eV.", "At 633 nm, by axis, ε is 9.2 + 18i along a, 11 + 14i along b and 9.0 + 8.5i along c. Depending on the polarisation, it reflects 47% along a, 42% along b and 34% along c, a contrast of 13 points.", "The absorption of a small sphere of it in water has no strong, clear peak between 0.5 and 5 eV, but rises to 51 μm² per μm³ by 5 eV. The sphere's plasmon needs ε₁ near −3.5 and a small ε₂.", "From 0.33 eV to 0.41 eV the crystal is hyperbolic: ε₁ is negative for one polarisation and positive for another, and in both larger in size than ε₂. The loss matters least at 0.37 eV, where ε is −37 + 74i along a, 21 + 16i along b and −39 + 32i along c. Its lower end is set by the positive ε₁, and just beyond it ε is 17 + 18i along b. Its upper end is set by the negative ε₁, and just beyond it ε is −27 + 27i along c."]}, "run_times": {"this_property": ["r²SCAN single point with independent-particle optics (14 atoms, 336 k-points, 84-point k-mesh for the optics, 148 bands, k·p interpolation between the k-points): 65 s on 4 vCPUs (AMD EPYC)."]}}